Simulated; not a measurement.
{"formula": "AlAs3O9", "space_group": "Cc", "property": "spin–orbit splittings at the band edges", "method": {"name": "r²SCAN with spin–orbit coupling", "program": "dft", "known_error": "In our tests on 11 semiconductors with no atom heavier than tellurium, r²SCAN's split-off energies were typically 5% under the measured ones (in Carrier and Wei, arXiv:cond-mat/0403409), while its gaps are usually too narrow, and its spin splittings have had only one test against measurement (Sakano et al., arXiv:1205.3005)."}, "notes": ["The bands, and so the gap, were made self-consistent with spin–orbit coupling, with no atom moved.", "Coordinates of k are in the reciprocal axes of the conventional cell.", "The remaining notes are on the crystal's structure and ground state.", "The gap in r²SCAN is typically 20 to 30% too narrow, by our tests."], "values": {"r²SCAN_gap_without_the_coupling_eV": 3.68, "r²SCAN_gap_with_the_coupling_eV": 3.68, "valence_top_at": "near k = (0.25, 0.03, −0.39)", "conduction_bottom_at": "Γ", "valence_spin_splitting_meV": 1, "conduction_spin_splitting_meV": 0, "conduction_spin_splitting_coefficient_α_eV_Å": "under 0.05"}, "structure": {"cell": {"a": 13.337, "b": 6.591, "c": 9.596, "beta": 126.55}, "sites": [["Al", "4a", 0, 0.233, 0], ["As", "4a", 0.1271, 0.1036, 0.8158], ["As", "4a", 0.2391, 0.468, 0.7317], ["As", "4a", 0.3711, 0.0826, 0.681], ["O", "4a", 0.0114, 0.106, 0.8326], ["O", "4a", 0.1123, 0.038, 0.1647], ["O", "4a", 0.145, 0.3515, 0.7758], ["O", "4a", 0.1455, 0.3772, 0.0721], ["O", "4a", 0.2688, 0.2813, 0.6321], ["O", "4a", 0.2768, 0.077, 0.0062], ["O", "4a", 0.3613, 0.4411, 0.4152], ["O", "4a", 0.4064, 0.0384, 0.3544], ["O", "4a", 0.4823, 0.1678, 0.6705]], "relaxed_in": "r²SCAN", "starting_structure": "a calculated one from the Alexandria database"}, "ground_state": {"method": "r²SCAN", "program": "dft", "energy_above_hull_meV_per_atom": 29, "magnetic_order": "none"}, "notes_on_the_results": {"notes": ["Without the coupling, neither edge is a threefold level that lies clear of the other bands, so no split-off energy is given.", "Spins at the valence edge: the band's two branches lie within 1 meV of each other. The edge is a valley away from the k-points at which time reversal makes them meet, so it has no linear coefficient.", "Spins at the conduction edge: the band's two branches lie within 1 meV of each other. Near Γ they have no splitting that is linear in k, or one with a coefficient under 0.05 eV Å."]}, "run_times": {"this_property": ["r²SCAN+SOC single point with band energies (26 atoms, 36 k-points, with a search for the band edges over many further k-points): 83 s on 16 vCPUs (AMD EPYC)."]}}